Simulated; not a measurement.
{"formula": "Ba3Sb2S7", "space_group": "C2/c", "property": "point defect", "of": {"defect": "Cl on S's site", "site": ["S", "8f", 0.2458, 0.1013, 0.6349]}, "method": {"name": "r²SCAN+rVV10 supercell at one k-point, searched from several starting structures in PBEsol, corrected for its size, and set against HSE06's band edges", "program": "VASP 6.6.1, with our DFT code for the band edges and the permittivity, and pydefect 0.10.1 for the correction"}, "notes": ["The remaining notes are on the crystal's structure and ground state.", "The gap in r²SCAN+rVV10 is typically 20 to 30% too narrow, by our tests."], "caution": "Some of these results are doubtful; see the notes after them.", "structure": {"cell": {"a": 18.337, "b": 12.249, "c": 13.159, "beta": 110.14}, "sites": [["Ba", "8f", 0.0982, 0.0038, 0.1727], ["Ba", "8f", 0.1061, 0.4988, 0.1766], ["Ba", "8f", 0.131, 0.2551, 0.4428], ["Sb", "8f", 0.0836, 0.2769, 0.9079], ["Sb", "8f", 0.2304, 0.0283, 0.9897], ["S", "8f", 0.0523, 0.251, 0.6278], ["S", "8f", 0.0542, 0.2539, 0.1804], ["S", "8f", 0.0791, 0.4796, 0.9122], ["S", "8f", 0.0856, 0.0083, 0.9153], ["S", "8f", 0.1418, 0.2517, 0.1137], ["S", "8f", 0.2458, 0.1013, 0.6349], ["S", "8f", 0.2476, 0.1033, 0.362]], "relaxed_in": "r²SCAN+rVV10", "starting_structure": "a calculated one from the Materials Project"}, "values": {"host_band_gap_eV": 2.78, "stable_charges": [1, -1], "further_charges_may_be_stable": true, "transition_levels": [{"charges": "+1/-1", "above_valence_band_eV": 1.11, "below_conduction_band_eV": 1.68}], "formation_energy_with_fermi_level_at_valence_band_top_eV": {"+1": -0.18, "0": 1.28, "-1": 2.03}, "formation_energy_with_fermi_level_in_mid_gap_eV": 0.64, "growth_for_these_energies": {"favours_the_defect": "most", "chemical_potentials_from_elements_at_0_K_eV": {"Cl": -2.17, "S": -0.32}, "in_equilibrium_with": ["solid BaSb₂S₄ from the Materials Project", "solid Ba₈Sb₆S₁₇ from the Materials Project", "solid BaCl₂ from the Materials Project"]}, "capture_of_a_carrier": {"charge_before": 0, "captures": "hole", "zero_phonon_line_eV": 1.46, "relaxation_energy_eV": 0.67, "mean_phonon_energy_meV": 18, "huang_rhys_factor": 37.2, "classical_barrier_to_nonradiative_capture_eV": 0.24, "emission_peak_if_radiative_eV": 0.79, "emission_width_at_300_K_eV": 0.45}}, "ground_state": {"method": "r²SCAN+rVV10", "program": "our DFT code", "energy_above_hull_meV_per_atom": 0, "magnetic_order": "none"}, "notes_on_the_results": {"notes": ["Charges from +1 to −3 were calculated, in a supercell of 48 atoms whose images lie 11.0 Å apart. There, at one mean-value k-point, away from Γ, VASP relaxed 20 defect structures with PBEsol, and then, with r²SCAN+rVV10, the best at each charge that the defect held. A relaxation stops, often at its first step in the second functional, once it is predicted to gain under 4 meV more in the first or 8 meV in the second, and that gain is counted. One that runs out of steps may have up to 50 meV left. The size correction (after Kumagai and Oba) uses a static permittivity of 10.5 to 12.3 by axis. Of three sites it is on the one that is lowest at a charge of +1, by 0.23 and 1.18 eV in PBEsol. Its other charges were started only there, and on another site its levels may differ. Of the seven sites that S has, only three were calculated.", "Aligned by the mean electrostatic potential, HSE06's valence-band top lies 0.33 eV below r²SCAN+rVV10's, and its conduction-band bottom 0.30 eV above r²SCAN+rVV10's, whose gap is 2.16 eV with the supercell's settings. These values leave out spin–orbit coupling, which hardly changes the ground state's gap. Unless it is said below, a deep level stays put while those edges move, so its depth changes by that edge's shift.", "The level (+1/−1) takes more than one electron at once (negative U), and there the charge 0 lies 0.36 eV higher.", "At a charge of +1, it has 1 Sb at 2.59 Å, where S had 1 Sb at 2.42 Å. At a charge of −1, it has 1 Sb at 3.09 Å, 4 Ba at 3.13 to 3.35 Å and 4 S at 3.48 to 3.73 Å, where S had 1 Sb at 2.42 Å, 4 Ba at 3.19 to 3.29 Å and 4 S at 3.60 to 3.78 Å, and one Sb atom has moved 0.9 Å off its site. At a charge of −3, it has 1 Sb at 3.10 Å, 4 Ba at 3.18 to 3.37 Å and 3 S at 3.53 to 3.67 Å, where S had 1 Sb at 2.42 Å, 4 Ba at 3.19 to 3.29 Å and 3 S at 3.62 to 3.78 Å, and one Sb atom has moved 0.9 Å off its site.", "At a charge of 0 the defect can capture a hole from the valence-band top, which frees 1.46 eV. The atoms then move, by 5.5 amu^½ Å in mass-weighted distance, and give 0.67 eV to phonons, so the emission peaks at 0.79 eV. Of that relaxation, 0.14 eV is the correction for the cell's size, mostly for the ions' polarisation beyond it. The motion and its forces are only those within the cell. By the forces that set off that motion, the phonons' mean energy is 18 meV, and so the Huang–Rhys factor is 37. That makes the band 0.26 eV wide at half its height in the cold, and 0.45 eV at 300 K. The two states' parabolas cross 0.24 eV up, which is the classical barrier to capture without light. Any error in HSE06's gap passes into these energies. This capture is at the level (+1/0), 1.46 eV above the valence-band top and 1.32 eV below the conduction-band bottom. That isn't among the levels above, since the state at a charge of 0 misses being stable by 0.36 eV where it comes nearest. In that state, with one unpaired electron and 62% of the atoms' spin on one Sb, it has 4 Ba at 3.14 to 3.32 Å, 1 Sb at 3.24 Å and 4 S at 3.39 to 3.81 Å, where S had 1 Sb at 2.42 Å, 4 Ba at 3.19 to 3.29 Å and 2 S at 3.60 to 3.97 Å, and lies 0.4 Å off the site. Stiff modes rule the phonons' mean energy, so the Huang–Rhys factor is a lower bound. The hole is taken from its band's edge, though by this method it first traps itself in this crystal, by perhaps 0.24 eV, which would lower the zero-phonon line by as much. In our tests in GaN, this method's emission peaks were 0.15 to 0.9 eV too low.", "At a charge of −3, but for the move of the conduction-band bottom to HSE06's, electrons are bound hardly more deeply than in the perfect crystal, if at all, and may lie on the host. So that charge isn't counted. Whether a charge more negative than −1 is stable isn't known, since that turns on an energy that this method can't give.", "These numbers aren't settled, and are only for information. With the Fermi level at the valence-band top, the formation energy came out at 4.26 eV at a charge of −2 and 5.58 eV at −3. Counted from the valence-band top, the runs put the level (−1/−3) at 1.77 eV.", "Cl₂ is taken as no richer than at 1000 K and 1 bar, and all else is at 0 K. With the Fermi level less than 0.18 eV above the valence-band top, or less than 0.76 eV below the conduction-band bottom, its energy is below zero, so it would form until it had pushed the Fermi level back.", "Only the nearest neighbours are listed, so longer bonds may be left out. HSE06 often makes so wide a gap too narrow, by a few tenths of an eV or, in the widest, by over 2 eV, so levels may lie further from one edge or both than is given, and one just inside the true gap may be missed. The edges' error also passes into the formation energies of charged states, and of those with a shallow or localised carrier."], "on_the_method": {"known_error": "Twenty donors' levels were 0.15 eV from measured ones on average, but the seven deeper than 0.1 eV were 0.4 off and the worst 1.4; formation energies were 0.5 eV off for Schottky and Frenkel pairs, nearly all in halides, and a like calculation of neutral oxygen vacancies was 0.8 eV off."}}, "run_times": {"this_property": ["Our DFT code, r²SCAN single point, 2 runs (48 atoms): 11 s (9 k-points) and 28 s (30 k-points) on 16 vCPUs (AMD EPYC).", "Our DFT code, r²SCAN single point with band energies, 3 runs (48 atoms, 9 k-points): from 45 s (bands at 37 k-points) to 59 s (bands at 34 k-points) on 16 vCPUs (AMD EPYC), summing to 2.5 min.", "Our DFT code, HSE06 single point with band energies (48 atoms, 4 k-points, bands at 3 k-points): 7.3 min on 32 vCPUs (AMD EPYC).", "Our DFT code, r²SCAN single point with band energies (48 atoms, 18 k-points, bands at 4 k-points): 16 s on 16 vCPUs (AMD EPYC).", "Our DFT code, r²SCAN DFPT Γ-point phonons, permittivity and Born charges with their ground state (48 atoms, 16 k-points, further k-points of its own for the field's response): 5.2 min on 16 vCPUs (AMD EPYC).", "pydefect, finite-size charge corrections, 52 runs: 2 to 4 s each on 4 vCPUs (AMD EPYC), summing to 2.3 min.", "Its runs, timed or not, include those on the perfect crystal, and any on an element, but not those behind its hull of competing phases."]}}